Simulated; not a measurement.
{"formula": "Ag2Au4In", "space_group": "I4/mmm", "property": "Bader charges", "method": {"name": "r²SCAN, with Bader's analysis of the density", "program": "our DFT code", "known_error": "In our tests on over 100 crystals, our DFT code's and VASP's mean charges of an element differed by 0.01 e in the median, and by about 0.3 e at most, in perchlorates, where our DFT code's match a calculation with all the electrons."}, "notes": ["A Bader charge is not an oxidation state: in a salt it's usually smaller, and in an alloy it also counts how the atoms share the space.", "Our own script averages the atoms' charges, and gives any maximum of the density on a bond between two like atoms of a non-metal or metalloid to those atoms.", "Electrons between the atoms, as in an electride, count as an atom's unless the density has a maximum there.", "The values leave out spin–orbit coupling."], "structure": {"cell": {"a": 6.9, "c": 5.635}, "sites": [["Ag", "4d", 0, 0.5, 0.25], ["Au", "8h", 0.2929, 0.2929, 0], ["In", "2a", 0, 0, 0]], "relaxed_in": "r²SCAN", "starting_structure": "a calculated one from the Alexandria database"}, "values": {"mean_charges_e": {"Ag": 0.23, "Au": -0.32, "In": 0.83}, "mean_basin_volumes_Å3": {"Ag": 15.8, "Au": 20.8, "In": 19.3}}, "ground_state": {"method": "r²SCAN", "program": "our DFT code", "energy_above_hull_meV_per_atom": 83, "magnetic_order": "none"}, "notes_on_the_results": {"notes": ["The remaining notes are on the crystal's structure and ground state.", "The crystal's relaxation began in space group C2/m with 7 atoms in the primitive cell, and ended within 0.03 Å of the higher symmetry of space group I4/mmm."]}, "run_times": {"this_property": ["Our DFT code, r²SCAN single point with Bader charges (7 atoms, 9×9×9 k-mesh): 13 s on 16 vCPUs (AMD EPYC)."]}}